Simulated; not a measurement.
{"step": "SiF3CH3* → CH3* + SiF3*", "face": "hexagonal MoSi₂(10-11)", "about": "Part of a network of reactions for the thermal atomic layer deposition of MoSi2 on itself. The slab was cut from the crystal at rev-vdW-DF2's lattice (a = 4.612, c = 6.600 Å), and is 6.8 Å thick, with its lowest 45% of atoms held and Si outermost. In rev-vdW-DF2 it had the lowest surface energy, by only 0.7%, of 24 endings of 6 low-index faces that aren't polar, each in its smallest cell, at chemical potentials midway between those of the film's equilibria with its two neighbouring solids. In rev-vdW-DF2's tests of this slab with Cl, CO and an adatom, a finer k-mesh than the energies' moved an energy of adsorption by up to 0.02 eV (1.5%), a wider cell (where the site was the same) by 0.02 eV (1.3%), and more held layers by 0.03 eV (2.0%), where the percentages are of those energies' mean size. The solid MoSi2 of a cycle's reactions is the usual form, against which this one's static energy is +0.028 eV an atom in rev-vdW-DF2. The film is taken to be this form of the crystal, though it may grow in another, or be amorphous.", "method": "Plane-wave PAW DFT in our DFT code. rev-vdW-DF2 made the structures and vibrations, from starts that learned potentials proposed, and r²SCAN+rVV10, optB88-vdW and RPBE are single points on those structures. optB88-vdW is close kin to rev-vdW-DF2, so their agreement shows little, and RPBE has no dispersion, so it binds large fragments too weakly. A star marks what is adsorbed. Each fragment is alone in its cell on a clean face, where a film that grows is crowded and rough. Energies are electronic, with no zero-point energy unless they say so. The slab is Mo18Si42, with its lowest 27 atoms held, in a cell of 1.07 nm² by 25 Å, with a dipole correction. Its k-mesh is 2×2 shifted for structures and 3×3 for energies, which are extrapolated from a Gaussian smearing of 0.2 eV. Each energy had a search for lower electronic states. rev-vdW-DF2's also tested for a magnet, and the other methods have spin only where it found one. Wavenumbers are with the slab held still, so by the reduced mass the stretch of a bond to one of its atoms is too low, by up to about half where that atom is much the lighter. Reactants and products are each at their lowest found, and apart, from runs that aren't among those timed here. For a metal complex that any cycle doses, a whole silane, H2, O2, O3 and N2O, that is only among the forms in which it lands from the gas. Free molecules and solids were relaxed in rev-vdW-DF2 too, in cells and meshes of their own, and each method has one cutoff for them and the slab. Atoms count as bonded within 1.22 times the sum of their covalent radii plus 0.1 Å, and hollows of different stacking aren't told apart.", "search": "The learned potential PET-MAD began 18 scans and 40 guesses with the bonds half made, and refined the lowest, which it also tried at 24 other places. Another learned potential climbed from 32 copies of the lowest tops. DFT tried 4 of the lowest paths, and a lower one may exist. Moves between sites and conformers are taken to be faster than the step. One calculator jumped between all these structures, which is the likely cause of any warning on its trajectory's energy.", "known_errors": ["Against 15 barriers of small molecules on Ru, Rh, Ir and NiAl, derived from measurements (three are those of functionals that match molecular beams, one of them RPBE), the mean absolute error was 0.41 eV (46% of the mean size) in rev-vdW-DF2, 0.50 (55%) in r²SCAN+rVV10, 0.35 (39%) in optB88-vdW and 0.16 (18%) in RPBE. On average rev-vdW-DF2 put the 7 from the gas 0.56 eV (77%) too low, the 5 splittings on the surface 0.29 eV (31%) too low and the 3 recombinations 0.28 eV (22%) too high. In rev-vdW-DF2, 29 differences between them of over 0.2 eV (0.87 on average) were 58% off, and 86% had the right sign. So rev-vdW-DF2 missed our pass mark (0.2 eV and 25%, with differences under 50% off and 85% right in sign). RPBE met it. Trends between faces are barely tested. No measured case had a halogen, a precursor or a large ligand, or was on Mo or a silicide.", "A random 162 steps were searched again on PET-MAD alone, about three times as hard and from another seed. In rev-vdW-DF2 its top was over 0.1 eV lower (about 14% of a typical barrier) in 24, and that much higher in 11. Only 10 of the lower ones were converged saddles that lead to the products, and those were at most 0.5 eV lower.", "As a test of the program alone, VASP made r²SCAN+rVV10 single points on the same structures for 1099 steps of smaller fragments without spin. Its barriers differed from our DFT code's by a mean 0.004 eV (0.6% of their mean size), and by at most 0.03."], "outcome": "The top is a saddle that was converged on DFT's forces, with a negative curvature along its mode. DFT relaxations from its two sides gave the structures before and after it. Those could stop at 0.05 eV/Å, so either may be a shelf and no true minimum.", "top_above_the_reactants_eV": {"rev-vdW-DF2": 1.93, "r²SCAN+rVV10": 2.04, "optB88-vdW": 2.01, "RPBE": 2.39, "range": "0.46 eV, 22% of their mean size (0.11 eV without RPBE)"}, "top_above_the_free_molecule_eV": {"rev-vdW-DF2": 1.62, "r²SCAN+rVV10": 1.69, "optB88-vdW": 1.61, "RPBE": 2.48, "range": "0.87 eV, 47% of their mean size (0.08 eV without RPBE)", "signs": "agree"}, "reaction_energy_eV": {"rev-vdW-DF2": -0.27, "r²SCAN+rVV10": -0.39, "optB88-vdW": -0.17, "RPBE": 0.13, "range": "0.52 eV, 217% of their mean size (0.22 eV without RPBE)", "signs": "differ, but only by RPBE's"}, "rates": {"about": "By transition-state theory, at kT/h over the highest in free energy of the top and the two sides, with no tunnelling, diffusion or count of equivalent paths. Where two fragments meet, a constant is per site, and is to be multiplied by both coverages. The adsorbate's atoms vibrate harmonically on a rigid slab, with imaginary modes and those under 50 cm⁻¹ raised to that, which understates the entropy of what is loosely bound.", "°C": [200, 300, 400], "forward": {"rev-vdW-DF2_zero_point_change_to_the_top_eV": -0.07, "rev-vdW-DF2_prefactor_over_the_top_at_300_°C_per_s": "2.3e+11", "log10_rate_constant_per_s": {"rev-vdW-DF2": [-8.5, -5.0, -2.6], "r²SCAN+rVV10": [-9.6, -5.9, -3.3], "optB88-vdW": [-9.3, -5.7, -3.1], "RPBE": [-13.3, -9.0, -6.0], "range": [4.8, 4.0, 3.4], "range_without_RPBE": [1.1, 0.9, 0.7]}}, "backward": {"rev-vdW-DF2_zero_point_change_to_the_top_eV": -0.04, "rev-vdW-DF2_prefactor_over_the_top_at_300_°C_per_s": "2.1e+12", "log10_rate_constant_per_s": {"rev-vdW-DF2": [-10.8, -6.7, -3.9], "r²SCAN+rVV10": [-13.1, -8.6, -5.5], "optB88-vdW": [-10.4, -6.5, -3.7], "RPBE": [-11.3, -7.2, -4.2], "range": [2.7, 2.1, 1.8], "range_without_RPBE": [2.7, 2.1, 1.8]}}, "from_the_gas": {"about": "Of an ideal gas that is trapped at every collision, and then either leaves or takes this step, on 15 sites a nm².", "collisions_per_site_and_s_at_10_Pa": [8100.0, 7300.0, 6800.0], "log10_chance_per_collision": {"rev-vdW-DF2": [-21.2, -18.1, -15.9], "r²SCAN+rVV10": [-21.9, -18.7, -16.4], "optB88-vdW": [-21.0, -18.0, -15.8], "RPBE": [-30.3, -25.6, -22.3], "range": [9.3, 7.6, 6.5], "range_without_RPBE": [0.9, 0.7, 0.6]}}}, "in_rev-vdW-DF2": {"apart": {"SiF3CH3*": "no bond to the slab", "CH3*": "C to 1 Si", "SiF3*": "Si to 1 Mo"}, "along_the_path": {"before": {"eV_against_the_top_on_the_structures_mesh": -1.89, "parting_C1–Si5_Å": 1.83, "bonded": "no bond to the slab"}, "top": {"eV_against_the_top_on_the_structures_mesh": 0.0, "parting_C1–Si5_Å": 2.25, "bonded": "H to 1 Mo; Si to 1 Si"}, "after": {"eV_against_the_top_on_the_structures_mesh": -2.0, "parting_C1–Si5_Å": 3.92, "bonded": "C to 1 Si; H to 1 Mo; Si to 1 Si"}}, "at_the_top": {"bonds_to_the_slab_Å": {"H2–Mo(s)": [2.13], "Si5–Si(s)": [2.55]}, "own_bonds_Å": {"C1–H2": 1.12, "C1–H3": 1.09, "C1–H4": 1.1, "C1–Si5": 2.25, "Si5–F6": 1.61, "Si5–F7": 1.61, "Si5–F8": 1.63}, "bader_charge_e": -0.33, "bader_charges_e": {"C1": -0.44, "H2": 0.01, "H3": 0.07, "H4": 0.07, "Si5": 2.52, "F6": -0.85, "F7": -0.85, "F8": -0.86}, "work_function_eV": {"clean": 5.07, "with_it": 5.71}, "d_band_centre_of_the_bonded_atoms_when_clean_eV": -0.1, "largest_move_of_a_slab_atom_Å": 0.28, "wavenumbers_cm-1": "373i 39 50 56 121 136 165 244 285 323 325 387 406 681 749 761 806 856 910 1272 1360 2683 3008 3101", "structure_Å": "C1 0.00 0.00 1.38; H2 0.07 1.01 0.91; H3 0.22 -0.95 0.90; H4 -0.68 -0.02 2.24; Si5 2.10 0.36 2.11; F6 1.97 -0.97 3.02; F7 1.56 1.67 2.88; F8 3.71 0.61 2.27; Mo(s) -0.03 0.97 -1.21; Si(s) 2.38 0.30 -0.43"}}, "notes": ["SiF3CH3* is taken as it lands from the gas, with no full bond from its Si to the slab. A form with one may be much lower, and may be the one in which it lands on another face."], "run_times": ["a search for a fragment's poses with the learned potential PET-MAD (68 atoms): 772 s on 16 vCPUs (Intel Xeon).", "a search for a step's saddles with the learned potential PET-MAD (68 atoms): 1,549 s on 16 vCPUs (AMD EPYC).", "rev-vdW-DF2 search for a saddle and its ends in our DFT code, with the learned potential PET-MAD choosing the steps, 2 runs (68 atoms): 582 to 927 s each on 16 vCPUs (Intel Xeon).", "rev-vdW-DF2 relaxation of a slab in our DFT code (60 atoms): 35 s on 16 vCPUs (Intel Xeon).", "rev-vdW-DF2 single point on a slab in our DFT code, with a search for lower electronic states, 3 runs (60 to 68 atoms): 21 to 274 s each on 16 vCPUs (AMD EPYC, Intel Xeon).", "r²SCAN+rVV10 single point on a slab in our DFT code, with a search for lower electronic states, 2 runs (60 to 68 atoms): 74 to 94 s each on 16 vCPUs (AMD EPYC, Intel Xeon).", "optB88-vdW single point on a slab in our DFT code, with a search for lower electronic states, 2 runs (60 to 68 atoms): 38 to 52 s each on 16 vCPUs (AMD EPYC, Intel Xeon).", "RPBE single point on a slab in our DFT code, with a search for lower electronic states, 2 runs (60 to 68 atoms): 33 to 58 s each on 16 vCPUs (Intel Xeon).", "searches for saddles and their ends with a learned potential, and not DFT (68 atoms): 26 s on one shared H100.", "rev-vdW-DF2 force constants of an adsorbate by finite differences in our DFT code, 2 runs (68 atoms): 250 to 257 s each on 16 vCPUs (AMD EPYC, Intel Xeon)."]}